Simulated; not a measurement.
{"formula": "Ce2Ti2O5S2", "space_group": "I4/mmm", "property": "relaxed structure and formation energy", "method": {"name": "r²SCAN", "program": "dft", "known_error": "On oxides and halides in our tests, it missed measured formation enthalpies by 0.07 eV per atom and volumes by 1% on average."}, "notes": ["A learned potential took the relaxation's first steps, and DFT finished it. No distortion of lower symmetry was looked for, except any that an order of spins or orbitals brings, so the crystal may be unstable against one.", "The hull is built from a list of measured and predicted phases of these elements, in the same method. Most of those were relaxed by a learned potential and then loosely by DFT, which in a few left the potential's cell as it was.", "In our tests the cohesive energies of 22 transition metals missed by 0.4 eV per atom on average, and a compound carries its elements' errors in proportion.", "The states at the Fermi level are averaged over about 0.1 eV.", "A label such as O1 counts that element's sites, in the structure's order.", "Our list of phases has no other structure of this formula, so none was compared.", "r²SCAN leaves the 4f electron of trivalent Ce at the Fermi level, which can make an insulator a metal. A partly filled 4f shell has several states in r²SCAN, and a calculation can end in one that is up to 0.1 eV per atom above the lowest.", "Without a U, r²SCAN can turn an insulating oxide or halide with moments into a metal.", "r²SCAN can give a metal moments that are too large, or that the real one lacks, and can choose the wrong order.", "The moment on Ce is the spin alone, without the orbital moment, which opposes the spin and is usually larger."], "structure": {"cell": {"a": 3.861, "c": 23.313}, "sites": [["Ce", "4e", 0, 0, 0.3355], ["Ti", "4e", 0, 0, 0.077], ["O", "2a", 0, 0, 0], ["O", "8g", 0, 0.5, 0.0966], ["S", "4e", 0, 0, 0.2034]], "relaxed_in": "r²SCAN", "before_relaxation": {"source": "a calculated one, made by putting other elements into a structure from the Materials Project or the Crystallography Open Database and relaxing it with the learned potential PET-OMat", "space_group": "I4/mmm", "cell": {"a": 3.895, "c": 23.04}, "sites": [["Ce", "4e", 0, 0, 0.3355], ["Ti", "4e", 0, 0, 0.0788], ["O", "2a", 0, 0, 0], ["O", "8g", 0, 0.5, 0.0986], ["S", "4e", 0, 0, 0.2042]]}}, "values": {"formation_energy_eV_per_atom": -3.167, "energy_above_hull_meV_per_atom": 0, "cohesive_energy_eV_per_atom": 6.57, "band_gap_eV": 0.0, "states_at_fermi_level_per_eV_per_atom": 0.38, "unenhanced_sommerfeld_coefficient_mJ_per_K2_per_mol_of_atoms": 0.9, "density_g_per_cm3": 4.97, "volume_Å3_per_atom": 15.8, "magnetic_order": "ferromagnetic", "kind_of_order_is_decided_in_this_method": true, "net_moment_μB_per_formula_unit": 1.85, "dimensions_of_bonding": 3, "is_polar": false, "nearest_neighbours_Å": {"Ti–O": 1.79, "Ce–O": 2.5, "Ce–S": 2.88}, "neighbours": {"Ce": "4 O at 2.50 Å and 5 S (4 at 2.88 and 1 at 3.08 Å)", "Ti": "5 O (1 at 1.79 and 4 at 1.98 Å) and 1 S at 2.95 Å [TiO₅S octahedron, uneven bonds, angles 77 to 103°]", "O1": "2 Ti at 1.79 Å (180° apart)", "O2": "2 Ti at 1.98 Å (153° apart) and 2 Ce at 2.50 Å", "S": "5 Ce (4 at 2.88 and 1 at 3.08 Å) and 1 Ti at 2.95 Å"}, "shortest_distances_of_other_pairs_Å": {"Ce–Ti": 3.41, "Ti–Ti": 3.59, "Ce–Ce": 3.86}, "lowest_mixture_of_other_formulas": [{"formula": "Ce2Ti4O11", "space_group": "C2/c", "share_of_atoms": 0.515, "formation_energy_eV_per_atom": -3.512, "structure_is_by_analogy": true}, {"formula": "Ce2S3", "space_group": "Pnma", "share_of_atoms": 0.303, "formation_energy_eV_per_atom": -2.422, "structure_is_from": "the Materials Project"}, {"formula": "TiO2", "space_group": "I4_1/amd", "share_of_atoms": 0.182, "formation_energy_eV_per_atom": -3.326, "structure_is_from": "the Materials Project"}], "energy_above_that_mixture_meV_per_atom": -19}, "notes_on_the_results": {"notes": ["The formation energy is relative to fcc Ce, ω-Ti (lower in r²SCAN than its usual form), O₂ molecules and orthorhombic S₈.", "The TiO₂ in the mixture lies 14 meV per atom below its usual form, which is in space group P4_2/mnm (COD 9001681).", "The relaxed crystal is itself among the listed phases, one built by analogy with a form of Nd₂Ti₂O₅S₂."]}, "run_times": {"relaxation_and_ground_state": ["r²SCAN single point, 18 runs: from 8 s (11 atoms, 144 k-points, light settings) to 4.9 min (11 atoms, 144 k-points, spin-polarised, light settings) on 4 vCPUs, summing to 28 min.", "r²SCAN single point, 12 runs (spin-polarised): from 28 s to 5.6 min (both of those: 22 atoms, 100 k-points, light settings) on 16 vCPUs, summing to 20 min.", "r²SCAN relaxation, 11 runs (spin-polarised): from 42 s (11 atoms, 256 k-points, 6 steps) to 17 min (22 atoms, 400 k-points, 4 steps) on 16 vCPUs, summing to 51 min.", "r²SCAN relaxation (22 atoms, 120 k-points, spin-polarised, 10 steps): 9.4 min on 32 vCPUs (AMD EPYC).", "r²SCAN relaxation, with its SCF unconverged (22 atoms, 120 k-points, spin-polarised): 2.0 min on 16 vCPUs (AMD EPYC).", "r²SCAN single point with band energies, 2 runs (11 atoms, 585 k-points, spin-polarised): 73 s (bands at 5 k-points) and 2.0 min (bands at 212 k-points) on 16 vCPUs.", "Together these used 27 vCPU-hours."]}}